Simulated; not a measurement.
{"formula": "RbMnHP3O10", "space_group": "C2/c", "property": "electronic permittivity and Born charges", "method": {"name": "HSE06 perturbation theory, with the ions held, on the structure from r²SCAN+U (U = 1.7 eV on Mn), in its magnetic order", "program": "dft", "known_error": "In our tests of HSE06 on 15 magnetic insulators, beside four in which it gave no value or didn't finish, the electronic permittivity was typically 6% from the measured one, and no crystal's mean error was much over 10%, except in two compounds of Eu, whose values were 20 and 51% too high, but no tested crystal was molecular or hydrogen-bonded."}, "notes": ["The indices and the reflectance, at normal incidence, hold well below the gap and above the vibrations, and the polarisability is by Clausius and Mossotti's relation. A single permittivity is a mean over directions, and the single index and the reflectance follow from the mean electronic permittivity. The principal indices are listed lowest first, and the birefringence is their spread.", "Tensors have x along a and y in the plane of a and b, and a Born tensor is that of the atom at its site's listed position, with a row for each direction of the field. An element's sites are numbered in the structure's order.", "The remaining notes are on the crystal's structure and ground state.", "In our tests on oxides, the gap in r²SCAN with a U missed measured ones by 0.5 eV on average, and was about as often too wide as too narrow.", "r²SCAN+U can choose the wrong magnetic order, or give one to a crystal that really has none."], "caution": "Some of these results are doubtful; see the notes after them.", "values": {"electronic_permittivity": 2.57, "refractive_index": 1.6, "principal_refractive_indices": [1.547, 1.628, 1.63], "birefringence": 0.083, "reflectance_below_the_gap": 0.054, "electronic_polarisability_Å3_per_formula_unit": 18.1, "electronic_permittivity_tensor": [[2.4, 0, -0.03], [0, 2.66, 0], [-0.03, 0, 2.65]], "born_charges_e": [{"site": "Rb", "mean": 1.27, "tensor": [[1.41, 0, 0.13], [0, 1.36, 0], [0.08, 0, 1.03]]}, {"site": "Mn", "mean": 3.62, "tensor": [[2.78, -0.5, -0.28], [-0.22, 3.92, -0.02], [-0.04, -0.25, 4.16]]}, {"site": "H", "mean": 1.17, "tensor": [[0.46, -0.23, 0.47], [-0.61, 0.96, -1.33], [0.8, -0.81, 2.09]]}, {"site": "P1", "mean": 3.51, "tensor": [[4.07, 0, 0.52], [0, 3.35, 0], [0.72, 0, 3.1]]}, {"site": "P2", "mean": 3.9, "tensor": [[3.59, -0.53, -0.15], [-0.12, 4.17, 0.57], [-0.63, 0.4, 3.94]]}, {"site": "O1", "mean": -1.56, "tensor": [[-1.63, 0.24, -0.7], [0.27, -1.31, 0.45], [-0.64, 0.35, -1.74]]}, {"site": "O2", "mean": -1.73, "tensor": [[-2.48, -1.11, -0.3], [-0.93, -1.59, -0.02], [-0.34, -0.1, -1.12]]}, {"site": "O3", "mean": -1.7, "tensor": [[-1.08, -0.01, -0.13], [-0.07, -1.96, 0.94], [-0.08, 0.73, -2.07]]}, {"site": "O4", "mean": -1.82, "tensor": [[-1.12, -0.06, 0], [0.15, -2.56, 1.08], [-0.09, 1.24, -1.79]]}, {"site": "O5", "mean": -1.87, "tensor": [[-1.63, 0.51, 0.86], [0.65, -1.56, -1.07], [1.0, -0.8, -2.41]]}]}, "structure": {"cell": {"a": 12.243, "b": 8.357, "c": 9.127, "beta": 109.05}, "sites": [["Rb", "4e", 0, 0.0572, 0.25], ["Mn", "4c", 0.25, 0.25, 0], ["H", "4d", 0.25, 0.25, 0.5], ["P", "4e", 0, 0.6292, 0.25], ["P", "8f", 0.2067, 0.4368, 0.2942], ["O", "8f", 0.066, 0.2801, 0.892], ["O", "8f", 0.0839, 0.488, 0.6984], ["O", "8f", 0.179, 0.2995, 0.3855], ["O", "8f", 0.2168, 0.0662, 0.1047], ["O", "8f", 0.2383, 0.1122, 0.8247]], "relaxed_in": "r²SCAN+U (U = 1.7 eV on Mn)", "starting_structure": "a calculated one from the Materials Project"}, "ground_state": {"method": "r²SCAN+U", "program": "dft", "energy_above_hull_meV_per_atom": 0, "magnetic_order": "ferromagnetic", "kind_of_order_is_decided_in_this_method": false}, "notes_on_the_results": {"notes": ["Where the gap without exact exchange is narrow or closed, as it is here, HSE06's electronic permittivity can be far off.", "The structure's stability wasn't tested in HSE06. In r²SCAN+U a vibration at Γ is imaginary, at 386i cm⁻¹.", "The remaining notes are on the crystal's structure and ground state.", "The magnetic order is undecided, since the lowest states are too close to rank with confidence."]}, "run_times": {"this_property": ["HSE06 single point (32 atoms, 18 k-points, spin-polarised): 7.5 min on 16 vCPUs (Intel Xeon).", "HSE06 DFPT permittivity and Born charges with their ground state (32 atoms, 18 k-points, further k-points of its own for the field's response, spin-polarised): 13 min on 32 vCPUs (Intel Xeon).", "Together these used 9.1 vCPU-hours."]}}